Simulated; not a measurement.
{"property": "XPS core-level shifts at a defect", "host": "silicon", "formula": "Si", "space_group": "Fd-3m", "defect": "Ge on a site of Si next to an interstitial F", "symbol": "Ge_Si–F_i(+1)", "charge": 1, "series": ["Core-level shifts of F in silicon", "Core-level shifts of Ge in silicon", "Core-level shifts of the host's atoms around a guest on a site of Si next to an interstitial F in silicon"], "method": "Every value is calculated by DFT, and not measured, in the plane-wave PAW program VASP 6.6.1. The cell has 216 sites, on a lattice from r²SCAN in our DFT code, with one mean-value k-point, a cutoff of 410 eV, a finer grid for the density than usual and the PAW files F, Ge_d_GW and Si_GW. The start is the lowest state of this charge in an earlier search of many sites, shapes and spins, in r²SCAN and HSE06. Its relaxation is in the meta-GGA r²SCAN, as a closed shell. That state's bonds, charges and core levels are used to choose at most three atoms, within 5.5 Å of the defect. On that structure, r²SCAN, the screened hybrid HSE06 and the GGA PBEsol give each one's binding energy as the difference of two total energies (ΔSCF), without and with a whole core hole. Its electron leaves the cell, the valence electrons relax, and the atoms and the other core electrons are held. The hole has no spin, and there is no spin–orbit coupling. Such an energy holds a constant of the PAW file, so only its shift is given, from a reference in the same supercell. Our own code aligns each cell with the perfect one by its far atoms' core levels, and takes out the potential of a charged defect's images, as Kumagai and Oba's point charges (Phys. Rev. B 89, 195205) in the crystal's calculated static permittivity. The warm-ups start from neutral atoms' density, which in a charged cell draws a harmless warning from VASP's mixer (BRMIX).", "definitions": "A positive shift is to a higher binding energy. It's that between two peaks of one sample, with one Fermi level, in the limit of few defects. A defect that moves the Fermi level also moves all the peaks together, which isn't counted. A charged defect's own potential is counted, with no screening by free carriers or by a nearby defect of the other sign. The initial-state part is from the Kohn–Sham core level in the ground state, and the screening part is the rest, which is negative where the electrons screen the hole better than at the reference. The final state is the one that an SCF with a closed shell reached, and there are no satellites, widths or intensities. Few atoms lie beside a dilute defect, so a shift doesn't show that its peak could be seen. A small v is a vacancy.", "lab_check": "This method missed its lab check, whose mark was a mean miss of 25%. On 36 shifts of a host's atom with one or two known bonds changed, r²SCAN's mean miss was 0.63 eV, or 56% of the measured shifts' mean size (59% in HSE06 and 52% in PBEsol). Of the 34 that were measured at 0.3 eV or more, it gave 33 the right sign and 1 almost no shift, but it gave the smaller shift of Si–H in silicon the wrong sign. All are lines of O, C, Si, Ge or As, so no metal's line was checked, and none was measured at a lone defect in a bulk crystal. They are of the same bond at a surface, at an interface or in a film, where its strain, screening and charge differ. Our shift was too large in 13 of the 14 where our defect was charged (mostly O–H), and too small in 15 of the 22 where it was neutral. On 6 shifts between two forms of a guest, mostly in heavily doped or implanted samples, r²SCAN's mean miss was 2.55 eV (89%), with every sign right. Most of that miss is from two shifts in SiO₂ between forms of opposite charge, which it made about 2.5 times too large.", "known_error": "In our tests in r²SCAN, a cell about twice as large moved 35 shifts at 16 charged defects by a mean 0.02 eV (1.5% of their mean size) and at most 0.08, and 12 shifts at 6 neutral ones by a mean 0.04 eV (6%) and at most 0.15, at a deep defect in silicon. A cutoff of 600 eV with harder PAW files for the light elements moved 20 shifts by a mean 0.01 eV (0.7%). Like atoms' core levels in the perfect cells differ by up to 0.04 eV, and mostly by under 0.01, so a shift of under 0.1 eV means little. Searching 61 defects again, with three times the random moves, found a lower state at 7 of their 183 stable charges (4%).", "notes": ["With one k-point, atoms that should be alike beside a deep defect in silicon can differ in their places and shifts, and the most shifted of them is the one given. ", "In our tests on a few gas molecules, the frozen core of this PAW file for Si made Si 2p shifts about 10% larger than all-electron ΔSCF's in PySCF with bonds to F or Cl, and about 20% with bonds to O."], "lines": [{"line": "F 1s", "atom": "F1", "which": "the defect's own F", "neighbours_in_r²SCAN": "2 Si at 1.75 Å", "against": "the line of F_i(+1) in the same crystal", "shift_eV": {"r²SCAN": 0.01, "HSE06": 0.01, "PBEsol": 0.0}, "agreement_between_methods": "The three methods agree that it's within 0.1 eV of zero. They span 0.01 eV.", "parts_in_r²SCAN_eV": {"initial_state": 0.01, "screening": 0.0}, "alignment_and_images_included_in_r²SCAN_eV": -0.01, "reference_sites_in_r²SCAN": [{"neighbours": "2 Si at 1.75 Å"}]}, {"line": "Ge 2p", "atom": "Ge2", "which": "the defect's own Ge", "neighbours_in_r²SCAN": "4 Si at 2.36 to 2.40 Å", "against": "the line of Ge_Si(0) in the same crystal", "shift_eV": {"r²SCAN": 0.36, "HSE06": 0.37, "PBEsol": 0.33}, "agreement_between_methods": "The three methods agree on the sign. They span 0.04 eV, or 11% of their mean size.", "parts_in_r²SCAN_eV": {"initial_state": 0.35, "screening": 0.01}, "alignment_and_images_included_in_r²SCAN_eV": 0.23, "reference_sites_in_r²SCAN": [{"neighbours": "4 Si at 2.39 to 2.40 Å"}]}, {"line": "Si 2p", "atom": "Si3", "which": "the Si whose bonds the defect changes most, or one of several such, which is on or near a site of its own, 1.7 Å from the nearest part of the defect", "neighbours_in_r²SCAN": "1 F at 1.75 Å, 2 Si at 2.32 Å and 1 Ge at 2.36 Å", "against": "the line of Si in the perfect crystal", "shift_eV": {"r²SCAN": 1.61, "HSE06": 1.67, "PBEsol": 1.44}, "agreement_between_methods": "The three methods agree on the sign. They span 0.23 eV, or 15% of their mean size.", "parts_in_r²SCAN_eV": {"initial_state": 1.49, "screening": 0.12}, "alignment_and_images_included_in_r²SCAN_eV": 0.22, "reference_sites_in_r²SCAN": [{"neighbours": "4 Si at 2.36 Å"}]}], "structure_in_r²SCAN": {"shape": "One F lies between the sites, with 2 Si at 1.75 Å. One Ge lies on a 4-fold site of Si, with 4 Si at 2.36 to 2.40 Å. Those two atoms are 3.16 Å apart. Of the host's other atoms, these have drawn apart: Si–Si from 2.36 to 3.49 Å.", "largest_force_eV_per_Å": 0.02, "triplet_above_the_closed_shell_at_this_structure_and_k_point_eV": 1.05, "nearest_and_most_shifted_atoms": {"columns": "atom, x, y and z (Å from the defect's middle), and initial-state shift (eV; F 1s, Ge 2p and Si 2p) from its own site in the perfect crystal, or for one of the defect's own atoms from its reference", "rows": ["F1 1.091 -1.082 0.375 +0.01", "Ge2 -1.090 1.082 -0.374 +0.35", "Si3 0.054 -0.063 1.344 +1.49", "Si4 2.057 -2.066 -0.701 +1.45", "Si5 -2.445 2.436 1.041 +0.30", "Si6 -2.381 -0.404 -1.743 +0.39", "Si7 0.396 2.373 -1.745 +0.39", "Si8 3.198 -3.209 0.975 +0.28", "Si9 1.724 1.098 2.465 +0.28", "Si10 -1.106 -1.736 2.463 +0.28", "Si11 3.187 -0.377 -1.837 +0.29", "Si12 0.366 -3.193 -1.832 +0.30", "Si13 -3.760 3.751 -0.374 +0.16", "Si14 -0.994 3.711 -3.099 +0.22", "Si15 -3.721 0.984 -3.099 +0.22", "Si16 -1.015 3.749 2.371 +0.23", "Si17 4.448 -1.729 2.331 +0.34", "Si18 4.449 0.974 -0.366 +0.34", "Si19 3.072 2.351 0.981 +0.34", "Si20 -2.362 -3.082 0.983 +0.35"]}, "references": {"F_i(+1)": "One F lies between the sites, with 2 Si at 1.75 Å. Of the host's other atoms, these have drawn apart: Si–Si from 2.36 to 3.50 Å.", "Ge_Si(0)": "One Ge lies on a 4-fold site of Si, with 4 Si at 2.39 to 2.40 Å."}, "primitive_cell_Å": ["0.0000 2.7221 -2.7221", "-2.7221 -2.7221 0.0000", "0.0000 2.7221 2.7221"], "supercell_matrix": [[-3, -6, -3], [-3, 0, 3], [-3, 0, -3]], "nearest_image_Å": 16.3}, "run_times": ["r²SCAN relaxation in VASP, with core levels and a triplet's single point, 3 runs (216 to 217 atoms): 1,020 to 1,092 s each on 16 vCPUs (AMD EPYC).", "r²SCAN relaxation of the perfect cell in VASP, with core levels (216 atoms): 643 s on 16 vCPUs (AMD EPYC).", "r²SCAN single point in VASP, and its Bader charges in critic2 (216 atoms): 1,472 s on 16 vCPUs (AMD EPYC).", "r²SCAN single points without a core hole and with each, in VASP, from a semilocal warm-up, 4 runs (216 to 217 atoms): 648 to 1,975 s each on 16 vCPUs (AMD EPYC, Intel Xeon).", "HSE06 single point without a core hole, in VASP, from a semilocal warm-up, 4 runs (216 to 217 atoms): 1,165 to 1,626 s each on 16 vCPUs (AMD EPYC, Intel Xeon).", "HSE06 single point with a core hole, in VASP, from a semilocal warm-up, 6 runs (216 to 217 atoms): 1,073 to 1,913 s each on 16 vCPUs (AMD EPYC, Intel Xeon).", "PBEsol single points without a core hole and with each, in VASP, from a semilocal warm-up, 4 runs (216 to 217 atoms): 422 to 1,049 s each on 16 vCPUs (AMD EPYC, Intel Xeon).", "PBEsol single point without a core hole, in VASP, from a semilocal warm-up (216 atoms): 143 s on 16 vCPUs (Intel Xeon)."]}